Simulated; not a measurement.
{"formula": "Pt5AgP", "space_group": "P4/mmm", "property": "electron–phonon coupling and superconductivity", "method": {"name": "Harmonic phonons and their coupling to the electrons by linear response in PBEsol, with spin–orbit coupling, and then the isotropic Eliashberg equations, with an assumed μ* of 0.13, the conventional value (arXiv:cond-mat/9604124), which we take at the phonons' root mean square energy", "program": "dft", "known_error": "In our tests on 11 heavy superconductors it gave 0.4 to 3.4 times the measured transition temperatures, and typically 0.8 times."}, "notes": ["The mesh of phonons stands for a supercell 12 Å wide. The electrons' smearing of 0.4 eV, with which the phonons were calculated, can hide a weak charge-density wave. For the sums over the Fermi surface, the phonons and their coupling were interpolated onto a much denser mesh.", "With an eighth of the points on the mesh for the Fermi surface, λ comes out within 1%, and the transition within 0.1 K. The full mesh's density of states is within 3% of the converged one. The phonons' own mesh wasn't refined. At q = (0.5, 0, 0), q = (0.5, 0, 0.5), q = (0.5, 0.5, 0) and q = (0.5, 0.5, 0.5) in the reciprocal axes of the cell that is given, where a distortion would double the primitive cell, the phonons are merely interpolated, so an instability there could be missed.", "Our own script gets the gap at 0 K, which is Δ and not 2Δ, from the isotropic transition by Mitrović's fit, the coherence length from that gap, and the penetration depth from λ and the plasma energy, as means over directions for a crystal without defects.", "It's in PBEsol since we don't run r²SCAN's linear response with spin–orbit coupling."], "caution": "Some of these results are doubtful; see the notes after them.", "values": {"electron_phonon_coupling_lambda": 0.48, "lambda_by_the_element_that_moves": {"Pt": 0.41, "Ag": 0.04, "P": 0.03}, "three_lowest_branches_share_of_lambda_percent": 29, "most_strongly_coupled_share_of_the_zone_that_gives_half_of_lambda_percent": 44, "superconducting_temperature_K": 0.68, "superconducting_temperature_at_other_mu_star_K": {"0.10": 1.2, "0.16": 0.33}, "superconducting_temperature_anisotropic_K": 0.77, "superconducting_temperature_by_mcmillans_formula_K": 0.78, "superconducting_temperature_by_allen_and_dynes_formula_K": 0.79, "superconducting_gap_meV": 0.1, "london_penetration_depth_nm": 54, "coherence_length_nm": 500, "sommerfeld_coefficient_with_phonon_enhancement_mJ_per_K2_per_mol_of_formula_units": 20, "states_of_both_spins_at_fermi_level_per_eV_per_atom": 0.83, "plasma_energy_eV": 4.4, "root_mean_square_fermi_speed_1e6_m_per_s": 0.37, "coupling_weighted_logarithmic_mean_phonon_energy_meV": 11, "coupling_weighted_root_mean_square_phonon_energy_meV": 15, "lambda_times_mean_square_phonon_energy_meV2": 110, "phonon_energy_below_which_half_of_lambda_lies_meV": 11, "highest_phonon_energy_meV": 42}, "structure": {"cell": {"a": 3.92, "c": 7.068}, "sites": [["Pt", "1a", 0, 0, 0], ["Pt", "4i", 0, 0.5, 0.2978], ["Ag", "1c", 0.5, 0.5, 0], ["P", "1b", 0, 0, 0.5]], "relaxed_in": "r²SCAN", "starting_structure": "a calculated one from the Materials Project"}, "ground_state": {"method": "r²SCAN", "program": "dft", "energy_above_hull_meV_per_atom": 22, "magnetic_order": "none"}, "notes_on_the_results": {"notes": ["A separate calculation in r²SCAN, without spin–orbit coupling, found an imaginary harmonic phonon, of 3.6i meV. So the crystal may distort, or its softest phonons may depend much on the method or the meshes, and these values may be well off.", "The values aren't for the structure given, but for the one to which it relaxes again in PBEsol without spin–orbit coupling, where its volume is 1.9% smaller.", "The density of states is averaged over much less than 0.1 eV, and a mean over that range differs from it.", "The anisotropic transition temperature is from equations that let the gap vary over the Fermi surface, and follow the density of states away from the Fermi level. At a quarter of that temperature, the middle 90% of the states at the Fermi level have gaps of 0.083 to 0.138 meV, a spread of 49% of their mean. With a transition under 1 K, that spread is unsure, and isn't among the values."]}, "run_times": {"this_property": ["PBEsol single point, 2 runs (7 atoms): 4 s (96 k-points) and 21 s (810 k-points) on 4 vCPUs.", "PBEsol relaxation (7 atoms, 384 k-points, 5 steps): 8 s on 4 vCPUs (AMD EPYC).", "PBEsol+SOC DFPT electron–phonon coupling with its ground state, Boltzmann resistivity and Eliashberg equations (7 atoms, 486 k-points, 18-point q-mesh, 9,216-point fine k- and q-mesh): 25 min on 60 vCPUs (Intel Xeon).", "Together these used 25 vCPU-hours."]}}